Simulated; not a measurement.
{"formula": "Ti8C4Bi", "space_group": "C2/m", "property": "electric field gradients and quadrupole couplings", "method": {"name": "r²SCAN", "program": "dft", "known_error": "In our tests on 74 crystals, 83 quadrupole couplings of various elements lay typically 10% from the measured ones, and within 25% four times in five, though small ones can be far off."}, "notes": ["The gradients are for atoms at rest. Vzz is the tensor's principal value of largest size. A coupling is the size of eQVzz/h, for the isotope's tabulated quadrupole moment Q (Stone, IAEA, INDC(NDS)-0833, 2021, and for Bi arXiv:2503.19488). A site's number counts its element's sites in the structure's order. The gradients are calculated with harder PAW data than usual, which can change the gradients at elements other than Bi by about a tenth.", "Spin–orbit coupling is left out, which can move the gradients at and beside Bi. In our tests it moved some heavy elements' by next to nothing, and Bi's in Bi₂Se₃ by over half."], "caution": "Some of these results are doubtful; see the notes after them.", "structure": {"cell": {"a": 14.824, "b": 3.138, "c": 10.098, "beta": 129.77}, "sites": [["Ti", "4i", 0.0387, 0, 0.7233], ["Ti", "4i", 0.2894, 0, 0.9261], ["Ti", "4i", 0.3316, 0, 0.6524], ["Ti", "4i", 0.369, 0, 0.4104], ["C", "4i", 0.1481, 0, 0.4646], ["C", "4i", 0.333, 0, 0.1696], ["Bi", "2a", 0, 0, 0]], "relaxed_in": "r²SCAN", "starting_structure": "a calculated one from the Alexandria database"}, "values": {"sites": {"Ti1": {"Vzz_1e21_V_per_m2": 9.94, "asymmetry": 0.53, "isotope": "49Ti", "quadrupole_coupling_size_MHz": 59.3, "highest_NQR_line_MHz": 12.3}, "Ti2": {"Vzz_1e21_V_per_m2": -4.68, "asymmetry": 0.99, "isotope": "49Ti", "quadrupole_coupling_size_MHz": 27.9, "highest_NQR_line_MHz": 5.36}, "Ti3": {"Vzz_1e21_V_per_m2": -4.44, "asymmetry": 0.77, "isotope": "49Ti", "quadrupole_coupling_size_MHz": 26.5, "highest_NQR_line_MHz": 5.32}, "Ti4": {"Vzz_1e21_V_per_m2": 5.34, "asymmetry": 1.0, "isotope": "49Ti", "quadrupole_coupling_size_MHz": 31.9, "highest_NQR_line_MHz": 6.1}, "C1": {"Vzz_1e21_V_per_m2": 0.55, "asymmetry": 0.11}, "C2": {"Vzz_1e21_V_per_m2": 0.43, "asymmetry": 0.32}, "Bi": {"Vzz_1e21_V_per_m2": 46.6, "asymmetry": 0.13, "Vzz_axis": "along b (towards a neighbouring Bi)", "isotope": "209Bi", "quadrupole_coupling_size_MHz": 475, "highest_NQR_line_MHz": 79.1}}}, "ground_state": {"method": "r²SCAN", "program": "dft", "energy_above_hull_meV_per_atom": 25, "magnetic_order": "none"}, "notes_on_the_results": {"notes": ["By Löwdin's projections, Bi's p orbital along the axis of Vzz holds 1.07 electrons, and the two across it 1.34 each on average. These counts move charge from anions to cations, so they compare only between sites with like neighbours, and to about 0.03 electron. In our tests such counts followed large changes of a gradient, but not always those of about 10%.", "At Ti1, Ti2, Ti3, Ti4, C1 and C2, a coarser mesh of k-points may change the gradient by up to a quarter, or by 0.04 × 10²¹ V/m² where it is small.", "Where the asymmetry is near 1, Vzz's sign and axis say little."]}, "run_times": {"this_property": ["r²SCAN single point with electric field gradients, 2 runs (13 atoms, 800 eV cutoff): 40 s (540 k-points) and 57 s (1,120 k-points) on 16 vCPUs (AMD EPYC).", "r²SCAN single point (13 atoms, 540 k-points): 20 s on 16 vCPUs (AMD EPYC).", "Together these used 31 vCPU-minutes."]}}